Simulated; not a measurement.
{"formula": "Mg2AuGaSe4", "space_group": "I-42m", "property": "band gap under pressure", "method": {"name": "r²SCAN+rVV10, from cells of slightly less and more volume with the shape and atoms relaxed, at 0 K", "program": "dft", "known_error": "In our tests of r²SCAN on nine mostly stiff crystals without moments, the gap's dE/d ln V was on average 1.0 eV from the measured one and its dE/dP 7 meV per GPa, though a soft crystal's error per GPa can be many times that."}, "notes": ["The slopes leave out spin–orbit coupling, which can change them.", "The remaining notes are on the crystal's structure and ground state.", "The gap in r²SCAN+rVV10 is typically 20 to 30% too narrow, by our tests."], "caution": "Some of these results are doubtful; see the notes after them.", "values": {"gap_slope_with_pressure_meV_per_GPa": 67.3, "gap_slope_with_log_volume_eV": -3.95, "least_direct_gap_slope_with_log_volume_eV": -3.95, "hydrostatic_bulk_modulus_GPa": 58.7}, "structure": {"cell": {"a": 5.939, "c": 11.346}, "sites": [["Mg", "4d", 0, 0.5, 0.25], ["Au", "2a", 0, 0, 0], ["Ga", "2b", 0, 0, 0.5], ["Se", "8i", 0.2343, 0.2343, 0.3778]], "relaxed_in": "r²SCAN+rVV10", "starting_structure": "a calculated one from the Alexandria database"}, "ground_state": {"method": "r²SCAN+rVV10", "program": "dft", "energy_above_hull_meV_per_atom": 77, "band_gap_eV": 1.36, "band_gap_with_spin_orbit_eV": 1.29, "magnetic_order": "none"}, "notes_on_the_results": {"notes": ["With 2% less and more volume (steps of 0.02 in ln V), and the shape and atoms relaxed, the pressure changes by +1.23 and −1.12 GPa, which is a bulk modulus of 58.7 GPa. Each 1% of volume changes a by 0.30% and c by 0.41%.", "The r²SCAN+rVV10 gap changes by +80 meV when squeezed and by −78 meV when stretched, so dE/d ln V is −3.95 eV and dE/dP is 67.3 meV per GPa.", "The gap stays direct, so the least direct gap has nearly the same slope.", "Its elastic constants didn't settle whether the structure is mechanically stable, and these results are for it with its symmetry kept."]}, "run_times": {"this_property": ["r²SCAN+rVV10 relaxation in a fixed cell, 7 runs (8 atoms, 200 k-points): from 7 s to 12 s (both of those: 1 step) on 16 vCPUs (AMD EPYC), summing to 69 s.", "r²SCAN+rVV10 single point with band energies, 3 runs (8 atoms, 75 k-points, bands at 37 k-points): 15 to 17 s each on 4 vCPUs (AMD EPYC), summing to 48 s.", "Together these used 22 vCPU-minutes."]}}